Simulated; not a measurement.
{"formula": "C13H11N3O3", "space_group": "Pc", "property": "spin–orbit splittings at the band edges", "method": {"name": "r²SCAN with spin–orbit coupling", "program": "dft", "known_error": "In our tests on 11 semiconductors with no atom heavier than tellurium, r²SCAN's split-off energies were typically 5% under the measured ones (in Carrier and Wei, arXiv:cond-mat/0403409), while its gaps are usually too narrow, and its spin splittings have had only one test against measurement (Sakano et al., arXiv:1205.3005)."}, "notes": ["The bands, and so the gap, were made self-consistent with spin–orbit coupling, with no atom moved.", "Coordinates of k are in the reciprocal axes of the conventional cell."], "caution": "The crystal's structure or ground state is in some doubt; see the notes after the results.", "structure": {"cell": {"a": 5.001, "b": 9.683, "c": 11.512, "beta": 90.5}, "sites": [["C", "2a", 0, 0.0014, 0], ["C", "2a", 0.0267, 0.4489, 0.5053], ["C", "2a", 0.0557, 0.4796, 0.1125], ["C", "2a", 0.0919, 0.1801, 0.8569], ["C", "2a", 0.1941, 0.0553, 0.0718], ["C", "2a", 0.1956, 0.3385, 0.4805], ["C", "2a", 0.2613, 0.4797, 0.689], ["C", "2a", 0.2902, 0.2323, 0.9272], ["C", "2a", 0.3448, 0.1709, 0.0359], ["C", "2a", 0.3965, 0.3009, 0.558], ["C", "2a", 0.4322, 0.3723, 0.6621], ["C", "2a", 0.8817, 0.3678, 0.1443], ["C", "2a", 0.9483, 0.0637, 0.8924], ["H", "2a", 0.049, 0.2272, 0.7736], ["H", "2a", 0.1668, 0.282, 0.4001], ["H", "2a", 0.2391, 0.0073, 0.1547], ["H", "2a", 0.285, 0.4647, 0.2704], ["H", "2a", 0.4015, 0.3218, 0.8998], ["H", "2a", 0.5262, 0.2155, 0.5361], ["H", "2a", 0.5926, 0.3432, 0.7209], ["H", "2a", 0.569, 0.176, 0.1878], ["H", "2a", 0.7385, 0.4374, 0.9607], ["H", "2a", 0.9066, 0.3217, 0.2304], ["H", "2a", 0.8876, 0.0884, 0.5262], ["O", "2a", 0.645, 0.1051, 0.3416], ["O", "2a", 0.694, 0.0699, 0.7257], ["O", "2a", 0.8396, 0.4846, 0.4265], ["N", "2a", 0.538, 0.2209, 0.108], ["N", "2a", 0.6971, 0.325, 0.0735], ["N", "2a", 0.7521, -0.0077, 0.3163]], "relaxed_in": "r²SCAN+rVV10", "starting_structure": "a measured one from the Crystallography Open Database"}, "values": {"r²SCAN_gap_without_the_coupling_eV": 1.49, "r²SCAN_gap_with_the_coupling_eV": 1.49, "valence_top_at": "Γ", "conduction_bottom_at": "zone-boundary point k = (0.5, 0, 0)", "valence_spin_splitting_meV": 0, "valence_spin_splitting_coefficient_α_eV_Å": "under 0.05", "conduction_spin_splitting_meV": 0, "conduction_spin_splitting_coefficient_α_eV_Å": "under 0.05"}, "ground_state": {"method": "r²SCAN+rVV10", "program": "dft", "energy_above_hull_meV_per_atom": 341, "magnetic_order": "none"}, "notes_on_the_results": {"notes": ["Without the coupling, neither edge is a threefold level that lies clear of the other bands, so no split-off energy is given.", "Spins at the valence edge: the band's two branches lie within 1 meV of each other. Near Γ they have no splitting that is linear in k, or one with a coefficient under 0.05 eV Å.", "Spins at the conduction edge: the band's two branches lie within 1 meV of each other. Near the zone-boundary point k = (0.5, 0, 0) they have no splitting that is linear in k, or one with a coefficient under 0.05 eV Å.", "The remaining notes are on the crystal's structure and ground state.", "Its volume ends 8% smaller than in the measured structure from which it began. The calculation leaves out thermal and zero-point expansion.", "In our tests on crystals of molecules, so narrow a gap in r²SCAN+rVV10 was typically 25 to 40% narrower than HSE06's, which may itself be too narrow."]}, "run_times": {"this_property": ["r²SCAN single point, 2 runs (60 atoms): 10 s (16 k-points) and 32 s (72 k-points) on 16 vCPUs (Intel Xeon).", "r²SCAN single point with band energies, 2 runs (60 atoms, 16 k-points): 13 s (bands at 10 k-points) and 41 s (bands at 55 k-points) on 16 vCPUs (Intel Xeon).", "r²SCAN+SOC single point with band energies (60 atoms, 16 k-points, with a search for the band edges over many further k-points): 2.5 min on 16 vCPUs (Intel Xeon).", "Together these used 65 vCPU-minutes."]}}